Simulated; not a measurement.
{"formula": "ScZrCo2", "space_group": "P4/mmm", "property": "orbital make-up of the electronic states", "method": {"name": "r²SCAN, with Löwdin's projections of the states", "program": "our DFT code", "known_error": "In our tests on 61 crystals, our DFT code and VASP agreed within 0.05 eV on a centre and 1 point on a share nine times in ten, but another choice of orbitals often changes a share by 10 to 60% of itself, and typically moves a centre by 0.1 eV, or by 0.3 for an early metal's d and 0.7 for a metal's p."}, "notes": ["Our DFT code projects the states on free atoms' orbitals, made orthogonal by Löwdin's method, and our own script averages over energy, so counts and shares are approximate.", "A shell's centre is the mean energy of the middle 80% of its filled states, over all its element's atoms, and its marks are the means around their 10% and 90% points. Its count includes its share of the bonds, so a formally empty shell has one too.", "Energies are from the Fermi level, and states are counted down to −12 eV, or −17 for Sc 3d and Zr 4d. A shell may have gaps between its marks, so its centre is a mean and needn't be a level. Weight in a distant band can pull a mark far out, and the centre too.", "Densities of states are of both spins, and are converged to about 5%, except beside narrow peaks and in dips. Those at the Fermi level are averaged over about 0.1 eV, so beside a steep edge they take in its tail.", "The rest of the states lies in shells that aren't named, such as most elements' outer s, or in no orbital, as between the atoms. Most metals' empty p shells aren't projected on, so their neighbours' counts and shares take in part of that weight.", "The d shell of Sc is wide enough to take in part of the neighbours' states, so its weight in the filled states and at the Fermi level can be too high.", "The remaining notes are on the crystal's structure and ground state.", "r²SCAN puts the magnetic metals Cr, Fe and Co too low in energy beside many of their compounds, so one that has been made can seem unstable, most of all where that element is among its competing phases.", "r²SCAN can give a metal moments that are too large, or that the real one lacks, and can choose the wrong order."], "values": {"filled_shells": {"Sc 3d": {"electrons_per_atom": 1.9, "centre_eV": -1.84, "lower_mark_eV": -3.6, "upper_mark_eV": -0.6}, "Zr 4d": {"electrons_per_atom": 3.2, "centre_eV": -2.41, "lower_mark_eV": -4.0, "upper_mark_eV": -0.8}, "Co 3d": {"electrons_per_atom": 7.8, "centre_eV": -2.08, "lower_mark_eV": -3.3, "upper_mark_eV": -1.0}}, "states_at_the_fermi_level_per_eV_per_atom": 0.39, "mean_states_per_eV_per_atom_in_ranges_from_the_fermi_level": {"−1.5 to 0 eV": 1.09, "−0.3 to 0 eV": 0.4, "0 to 0.3 eV": 0.39, "0 to 1.5 eV": 0.75}, "shares_at_the_fermi_level_percent": {"Zr 4d": 28, "Sc 3d": 21, "Co 3d": 20, "the rest": 32}, "states_at_the_fermi_level_per_eV_per_atom_of_its_element": {"Sc 3d": 0.32, "Zr 4d": 0.43, "Co 3d": 0.15}}, "structure": {"cell": {"a": 3.181, "c": 6.36}, "sites": [["Sc", "1a", 0, 0, 0], ["Zr", "1b", 0, 0, 0.5], ["Co", "2h", 0.5, 0.5, 0.2564]], "relaxed_in": "r²SCAN", "starting_structure": "a guess, made by putting other elements into a known structure and scaling its cell"}, "ground_state": {"method": "r²SCAN", "program": "our DFT code", "energy_above_hull_meV_per_atom": 7, "magnetic_order": "ferromagnetic"}, "notes_on_the_results": {"notes": ["Within 1.5 eV of the Fermi level the density of states, per eV and atom and averaged over about 0.1 eV, is highest (2.13) at +1.45 eV. Within 1.5 eV of the Fermi level it is lowest (0.38) at +0.15 eV.", "The remaining notes are on the crystal's structure and ground state.", "The crystal lies 7 meV per atom above another structure of this formula, one from the Materials Project in space group Fm-3m."]}, "run_times": {"this_property": ["Our DFT code, r²SCAN single point with density of states (4 atoms, 726 k-points, 4,851-point k-mesh for the density of states, spin-polarised): 85 s on 4 vCPUs (Intel Xeon)."]}}